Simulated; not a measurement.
{"formula": "Mg4RuIrGe2", "space_group": "P-6m2", "property": "orbital make-up of the electronic states", "method": {"name": "r²SCAN, with Löwdin's projections of the states", "program": "our DFT code", "known_error": "In our tests on 61 crystals, our DFT code and VASP agreed within 0.05 eV on a centre and 1 point on a share nine times in ten, but another choice of orbitals often changes a share by 10 to 60% of itself, and typically moves a centre by 0.1 eV, or by 0.3 for an early metal's d and 0.7 for a metal's p."}, "notes": ["Our DFT code projects the states on free atoms' orbitals, made orthogonal by Löwdin's method, and our own script averages over energy, so counts and shares are approximate.", "A shell's centre is the mean energy of the middle 80% of its filled states, over all its element's atoms, and its marks are the means around their 10% and 90% points. Its count includes its share of the bonds, so a formally empty shell has one too.", "Energies are from the Fermi level, and states are counted down to −12 eV, or −17 for Ge 4s and Ge 4p. A shell may have gaps between its marks, so its centre is a mean and needn't be a level. Weight in a distant band can pull a mark far out, and the centre too.", "Densities of states are of both spins, and are converged to about 5%, except beside narrow peaks and in dips. Those at the Fermi level are averaged over about 0.1 eV, so beside a steep edge they take in its tail.", "The rest of the states lies in shells that aren't named, such as most elements' outer s, or in no orbital, as between the atoms. Most metals' empty p shells aren't projected on, so their neighbours' counts and shares take in part of that weight.", "These states are calculated without spin–orbit coupling, which would split Ir 5d."], "values": {"filled_shells": {"Ru 4d": {"electrons_per_atom": 7.9, "centre_eV": -1.93, "lower_mark_eV": -4.1, "upper_mark_eV": -0.6}, "Ir 5d": {"electrons_per_atom": 8.4, "centre_eV": -2.9, "lower_mark_eV": -4.8, "upper_mark_eV": -1.2}, "Ge 4s": {"electrons_per_atom": 1.5, "centre_eV": -9.16, "lower_mark_eV": -10.4, "upper_mark_eV": -4.5}, "Ge 4p": {"electrons_per_atom": 3.4, "centre_eV": -3.48, "lower_mark_eV": -5.6, "upper_mark_eV": -0.6}}, "states_at_the_fermi_level_per_eV_per_atom": 0.51, "mean_states_per_eV_per_atom_in_ranges_from_the_fermi_level": {"−1.5 to 0 eV": 0.61, "−0.3 to 0 eV": 0.56, "0 to 0.3 eV": 0.36, "0 to 1.5 eV": 0.21}, "shares_at_the_fermi_level_percent": {"Ge 4p": 28, "Ru 4d": 25, "Ir 5d": 14, "Ge 4s": 2, "the rest": 31}, "states_at_the_fermi_level_per_eV_per_atom_of_its_element": {"Ru 4d": 1.02, "Ir 5d": 0.56, "Ge 4s": 0.043, "Ge 4p": 0.58}}, "structure": {"cell": {"a": 4.255, "c": 8.87}, "sites": [["Mg", "2g", 0, 0, 0.3325], ["Mg", "2h", "1/3", "2/3", 0.1685], ["Ru", "1a", 0, 0, 0], ["Ir", "1d", "1/3", "2/3", 0.5], ["Ge", "1e", "2/3", "1/3", 0], ["Ge", "1f", "2/3", "1/3", 0.5]], "relaxed_in": "r²SCAN", "starting_structure": "a calculated one from the Open Quantum Materials Database"}, "ground_state": {"method": "r²SCAN", "program": "our DFT code", "energy_above_hull_meV_per_atom": 27, "magnetic_order": "none"}, "notes_on_the_results": {"notes": ["Within 1.5 eV of the Fermi level the density of states, per eV and atom and averaged over about 0.1 eV, is highest (0.96) at the lower end of that range. Within 1.5 eV of the Fermi level it is lowest (0.15) at +0.85 eV."]}, "run_times": {"this_property": ["Our DFT code, r²SCAN single point with density of states (8 atoms, 400 k-points, 2,592-point k-mesh for the density of states): 59 s on 4 vCPUs (AMD EPYC)."]}}